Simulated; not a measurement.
{"formula": "TiNbIn", "space_group": "C2/m", "property": "relaxed structure and formation energy", "method": {"name": "r²SCAN", "program": "dft", "known_error": "On alloys and other crystals with few anions or none in our tests, it missed measured formation enthalpies by 0.05 eV per atom and volumes by 1.5% on average. Its competing phases and elements may have used any of our builds. Put on one zero, their energies agreed within 0.13 meV per atom in nine of ten, but about one magnetic run in fifty ended in another state."}, "notes": ["A learned potential took the relaxation's first steps, and DFT finished it. No distortion of lower symmetry was looked for, except any that an order of spins or orbitals brings, so the crystal may be unstable against one.", "The hull is built from a list of measured and predicted phases of these elements, in the same method. Most of those were relaxed by a learned potential and then loosely by DFT, which in a few left the potential's cell as it was.", "In our tests the cohesive energies of 22 transition metals missed by 0.4 eV per atom on average, and a compound carries its elements' errors in proportion.", "The states at the Fermi level are averaged over about 0.1 eV.", "The formation energy is relative to ω-Ti (lower in r²SCAN than its usual form), bcc Nb and tetragonal In."], "caution": "Some of these results are doubtful; see the notes after them.", "structure": {"cell": {"a": 10.631, "b": 3.495, "c": 6.39, "beta": 107.44}, "sites": [["Ti", "4i", 0.0081, 0, 0.227], ["Nb", "4i", 0.3373, 0, 0.9264], ["In", "4i", 0.3381, 0, 0.409]], "relaxed_in": "r²SCAN", "before_relaxation": {"source": "a calculated one from the Alexandria database", "space_group": "C2/m", "cell": {"a": 10.674, "b": 3.503, "c": 6.43, "beta": 107.52}, "sites": [["Ti", "4i", 0.0081, 0, 0.225], ["Nb", "4i", 0.3386, 0, 0.927], ["In", "4i", 0.3388, 0, 0.4086]]}}, "values": {"formation_energy_eV_per_atom": -0.154, "energy_above_hull_meV_per_atom": 39, "cohesive_energy_eV_per_atom": 4.66, "band_gap_eV": 0.0, "states_at_fermi_level_per_eV_per_atom": 0.72, "unenhanced_sommerfeld_coefficient_mJ_per_K2_per_mol_of_atoms": 1.7, "density_g_per_cm3": 7.49, "volume_Å3_per_atom": 18.88, "magnetic_order": "none", "dimensions_of_bonding": 3, "is_polar": false, "nearest_neighbours_Å": {"Ti–Nb": 2.77, "Nb–In": 2.95}, "neighbours": {"Ti": "5 Nb (2 at 2.77, 2 at 2.82 and 1 at 3.50 Å), 4 Ti (1 at 2.85, 2 at 3.50 and 1 at 3.55 Å) and 5 In (2 at 2.98, 2 at 2.99 and 1 at 3.35 Å)", "Nb": "5 Ti (2 at 2.77, 2 at 2.82 and 1 at 3.50 Å), 5 Nb (2 at 2.90, 1 at 3.30 and 2 at 3.50 Å) and 4 In (2 at 2.95, 1 at 3.08 and 1 at 3.31 Å)", "In": "4 Nb (2 at 2.95, 1 at 3.08 and 1 at 3.31 Å), 5 Ti (2 at 2.98, 2 at 2.99 and 1 at 3.35 Å) and 5 In (2 at 3.04, 1 at 3.29 and 2 at 3.50 Å)"}, "lowest_mixture_of_other_formulas": [{"formula": "Ti3NbIn2", "space_group": "Cmmm", "share_of_atoms": 0.629, "formation_energy_eV_per_atom": -0.23, "structure_is_from": "Alexandria"}, {"formula": "Nb3In", "space_group": "P4/mmm", "share_of_atoms": 0.305, "formation_energy_eV_per_atom": -0.085, "structure_is_from": "Alexandria"}, {"formula": "Ti2In5", "space_group": "P4/mbm", "share_of_atoms": 0.067, "formation_energy_eV_per_atom": -0.251, "structure_is_from": "the Materials Project"}], "energy_above_that_mixture_meV_per_atom": 33}, "notes_on_the_results": {"notes": ["The crystal lies 39 meV per atom above another structure of this formula, one built by analogy with a form of TiNbGa, in space group P6_3/mmc. That structure has a formation energy of −0.193 eV per atom and 18.4 Å³ per atom, and is listed with 6 atoms in its primitive cell. On its own mesh of k-points, that structure's gap is zero in r²SCAN.", "No lower state came from starting with parallel or opposed spins."]}, "run_times": {"relaxation_and_ground_state": ["The learned potential PET-MAD, first guess at the structure, which DFT may not use (6 atoms): 14 s on 4 vCPUs (Intel Xeon).", "r²SCAN single point, 7 runs (6 atoms): from 6 s (288 k-points, light settings) to 25 s (288 k-points, spin-polarised, light settings) on 4 vCPUs (AMD EPYC), summing to 1.8 min.", "r²SCAN single point, 4 runs (12 atoms, 144 k-points, spin-polarised, light settings): 12 to 16 s each on 16 vCPUs (AMD EPYC), summing to 53 s.", "r²SCAN relaxation (6 atoms, 392 k-points, 8 steps): 15 s on 16 vCPUs (AMD EPYC).", "r²SCAN single point with band energies (6 atoms, 432 k-points, bands at 516 k-points): 13 s on 16 vCPUs (AMD EPYC).", "Together these used 30 vCPU-minutes."]}}